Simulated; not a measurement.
{"formula": "Sb2Se", "space_group": "P-3m1", "property": "Mössbauer parameters", "of": {"nucleus": "121Sb"}, "method": {"name": "r²SCAN+rVV10", "program": "dft", "known_error": "In our tests its isomer shifts missed 16 measured ones by 0.5 mm/s on average, and its quadrupole couplings missed 83 measured ones of various elements, three of them Sb's, by 10% in the median."}, "notes": ["The parameters are for atoms at rest. Velocities are for the γ ray of 37.13 keV. The coupling is eQVzz, for the ground level's tabulated quadrupole moment Q of −543 mb (Stone, IAEA, INDC(NDS)-0833, 2021). A site's number counts its element's sites in the structure's order.", "The isomer shift is against InSb, from the density at the nucleus by a straight line that is fitted to the measured shifts of 16 sites. In our tests that line put InSb itself at +0.47 mm/s, and not at zero. How well it ranks similar crystals hasn't been tested.", "Spin–orbit coupling is left out, which can move the gradients at and beside Sb. In our tests it moved some heavy elements' by next to nothing, and Bi's in Bi₂Se₃ by over half."], "caution": "The crystal's structure or ground state is in some doubt; see the notes after the results.", "structure": {"cell": {"a": 4.173, "c": 17.314}, "sites": [["Sb", "2c", 0, 0, 0.3368], ["Sb", "2d", "1/3", "2/3", 0.1031], ["Sb", "2d", "1/3", "2/3", 0.4276], ["Se", "1a", 0, 0, 0], ["Se", "2d", "1/3", "2/3", 0.8112]], "relaxed_in": "r²SCAN+rVV10", "starting_structure": "a calculated one, made by putting other elements into a structure from the Materials Project or the Crystallography Open Database and relaxing it with the learned potential PET-OMat"}, "values": {"sites": {"Sb1": {"isomer_shift_mm_per_s": -3.12, "quadrupole_coupling_mm_per_s": 2.29, "Vzz_1e21_V_per_m2": -5.23, "asymmetry": 0, "Vzz_axis": "along c"}, "Sb2": {"isomer_shift_mm_per_s": -7.08, "quadrupole_coupling_mm_per_s": 1.93, "Vzz_1e21_V_per_m2": -4.39, "asymmetry": 0, "Vzz_axis": "along c"}, "Sb3": {"isomer_shift_mm_per_s": -2.39, "quadrupole_coupling_mm_per_s": 1.81, "Vzz_1e21_V_per_m2": -4.14, "asymmetry": 0, "Vzz_axis": "along c"}}, "mean_isomer_shift_mm_per_s": -4.19}, "ground_state": {"method": "r²SCAN+rVV10", "program": "dft", "energy_above_hull_meV_per_atom": 20, "magnetic_order": "none"}, "notes_on_the_results": {"notes": ["By Löwdin's projections, Sb1's valence shell holds 1.82 s and 3.11 p electrons, of which the p orbital along the axis of Vzz holds 1.11 electrons, and the two across it 1.00 each on average; Sb2's valence shell holds 1.93 s and 2.52 p electrons, of which the p orbital along the axis of Vzz holds 0.87 electrons, and the two across it 0.83 each on average; Sb3's valence shell holds 1.77 s and 3.18 p electrons, of which the p orbital along the axis of Vzz holds 1.11 electrons, and the two across it 1.04 each on average. These counts move charge from anions to cations, so they compare only between sites with like neighbours, and to about 0.03 electron. In our tests an imbalance of under 0.2 electron followed the gradient poorly. In a few test crystals an s electron was worth about −19 mm/s of shift, and a p electron +1.", "The remaining notes are on the crystal's structure and ground state.", "The ground state's bands, in r²SCAN+rVV10, touch or overlap only slightly, and that functional can close a real gap."]}, "run_times": {"this_property": ["r²SCAN+rVV10 single point with electric field gradients, 2 runs (9 atoms): 12 s (900 k-points) and 15 s (1,800 k-points) on 16 vCPUs (AMD EPYC).", "r²SCAN+rVV10 single point (9 atoms, 441 k-points): 16 s on 16 vCPUs (AMD EPYC).", "Together these used 11 vCPU-minutes."]}}